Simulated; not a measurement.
{"step": "NHNH* → 2 NH*", "face": "β-Mo₂N(001)", "about": "Part of a network of reactions for the thermal atomic layer deposition of Mo2N on itself. The slab was cut from the crystal at rev-vdW-DF2's lattice (a = 4.244, c = 7.987 Å), and is 10.3 Å thick, with its lowest 67% of atoms held and Mo and N outermost. In rev-vdW-DF2 it had the lowest surface energy of 12 endings with the film's own formula, of 8 low-index faces that aren't polar, each in its smallest cell. In rev-vdW-DF2's tests of this slab with Cl, CO and an adatom, a finer k-mesh than the energies' moved an energy of adsorption by up to 0.03 eV (1.3%), a wider cell (where the site was the same) by 0.01 eV (0.4%), and more held layers by 0.01 eV (0.6%), where the percentages are of those energies' mean size. In rev-vdW-DF2 3.5% of the bulk crystal's phonon modes are imaginary, down to 125i cm⁻¹, so it may distort, though this slab didn't. By that functional's static energies this ending would take up more N wherever the film is stable, so a lone fragment here binds to a face that would probably be partly covered. Vibrations are taken on a rigid slab, so by the reduced mass the stretch of a bond to one of its N, other than H's, can be a quarter or more too low. The film is taken to be this form of the crystal, though it may grow in another, or be amorphous.", "method": "Plane-wave PAW DFT in our DFT code. rev-vdW-DF2 made the structures and vibrations, from starts that learned potentials proposed, and r²SCAN+rVV10, optB88-vdW and RPBE are single points on those structures. optB88-vdW is close kin to rev-vdW-DF2, so their agreement shows little, and RPBE has no dispersion, so it binds large fragments too weakly. A star marks what is adsorbed. Each fragment is alone in its cell on a clean face, where a film that grows is crowded and rough. Energies are electronic, with no zero-point energy unless they say so. The slab is Mo72N36, with its lowest 72 atoms held, in a cell of 1.08 nm² by 25 Å, with a dipole correction. Its k-mesh is 2×2 shifted for structures and 3×3 shifted for energies, which are extrapolated from a Gaussian smearing of 0.2 eV. Each energy had a search for lower electronic states. rev-vdW-DF2's also tested for a magnet, and the other methods have spin only where it found one. Wavenumbers are with the slab held still, so by the reduced mass the stretch of a bond to one of its atoms is too low, by up to about half where that atom is much the lighter. Reactants and products are each at their lowest found, and apart, from runs that aren't among those timed here. Free molecules and solids were relaxed in rev-vdW-DF2 too, in cells and meshes of their own, and each method has one cutoff for them and the slab. Atoms count as bonded within 1.22 times the sum of their covalent radii plus 0.1 Å, and hollows of different stacking aren't told apart.", "search": "The learned potential PET-MAD began 18 scans and 40 guesses with the bonds half made, and refined the lowest, which it also tried at 24 other places. Another learned potential climbed from 32 copies of the lowest tops. DFT tried 1 of the lowest paths, and a lower one may exist. Moves between sites and conformers are taken to be faster than the step. One calculator jumped between all these structures, which is the likely cause of any warning on its trajectory's energy.", "known_errors": ["Against 15 barriers of small molecules on Ru, Rh, Ir and NiAl, derived from measurements (three are those of functionals that match molecular beams, one of them RPBE), the mean absolute error was 0.41 eV (46% of the mean size) in rev-vdW-DF2, 0.50 (55%) in r²SCAN+rVV10, 0.35 (39%) in optB88-vdW and 0.16 (18%) in RPBE. On average rev-vdW-DF2 put the 7 from the gas 0.56 eV (77%) too low, the 5 splittings on the surface 0.29 eV (31%) too low and the 3 recombinations 0.28 eV (22%) too high. In rev-vdW-DF2, 29 differences between them of over 0.2 eV (0.87 on average) were 58% off, and 86% had the right sign. So rev-vdW-DF2 missed our pass mark (0.2 eV and 25%, with differences under 50% off and 85% right in sign). RPBE met it. Trends between faces are barely tested. No measured case had a halogen, a precursor or a large ligand, or was on Mo or a silicide.", "A random 162 steps were searched again on PET-MAD alone, about three times as hard and from another seed. In rev-vdW-DF2 its top was over 0.1 eV lower (about 14% of a typical barrier) in 24, and that much higher in 11. Only 10 of the lower ones were converged saddles that lead to the products, and those were at most 0.5 eV lower.", "As a test of the program alone, VASP made r²SCAN+rVV10 single points on the same structures for 1099 steps of smaller fragments without spin. Its barriers differed from our DFT code's by a mean 0.004 eV (0.6% of their mean size), and by at most 0.03."], "outcome": "The top is a saddle that was converged on DFT's forces, with a negative curvature along its mode. DFT relaxations from its two sides gave the structures before and after it. Those could stop at 0.05 eV/Å, so either may be a shelf and no true minimum.", "top_above_the_reactants_eV": {"rev-vdW-DF2": 1.15, "r²SCAN+rVV10": 1.23, "optB88-vdW": 1.1, "RPBE": 1.18, "range": "0.13 eV, 11% of their mean size (0.13 eV without RPBE)"}, "top_above_the_free_molecule_eV": {"rev-vdW-DF2": -2.46, "r²SCAN+rVV10": -2.58, "optB88-vdW": -2.48, "RPBE": -1.37, "range": "1.21 eV, 54% of their mean size (0.12 eV without RPBE)", "signs": "agree"}, "reaction_energy_eV": {"rev-vdW-DF2": -1.37, "r²SCAN+rVV10": -1.3, "optB88-vdW": -1.39, "RPBE": -1.29, "range": "0.10 eV, 7% of their mean size (0.09 eV without RPBE)", "signs": "agree"}, "rates": {"about": "By transition-state theory, at kT/h over the highest in free energy of the top and the two sides, with no tunnelling, diffusion or count of equivalent paths. Where two fragments meet, a constant is per site, and is to be multiplied by both coverages. The adsorbate's atoms vibrate harmonically on a rigid slab, with imaginary modes and those under 50 cm⁻¹ raised to that, which understates the entropy of what is loosely bound.", "°C": [200, 300, 400], "forward": {"rev-vdW-DF2_zero_point_change_to_the_top_eV": -0.14, "rev-vdW-DF2_prefactor_over_the_top_at_300_°C_per_s": "2.3e+13", "log10_rate_constant_per_s": {"rev-vdW-DF2": [2.4, 4.4, 5.9], "r²SCAN+rVV10": [1.6, 3.8, 5.3], "optB88-vdW": [3.0, 4.9, 6.3], "RPBE": [2.2, 4.2, 5.7], "range": [1.4, 1.1, 1.0], "range_without_RPBE": [1.4, 1.1, 1.0]}}, "backward": {"rev-vdW-DF2_zero_point_change_to_the_top_eV": -0.05, "rev-vdW-DF2_prefactor_over_the_top_at_300_°C_per_s": "9.4e+12", "log10_rate_constant_per_s": {"rev-vdW-DF2": [-13.4, -8.8, -5.5], "r²SCAN+rVV10": [-13.5, -8.9, -5.6], "optB88-vdW": [-13.2, -8.5, -5.3], "RPBE": [-12.9, -8.3, -5.1], "range": [0.6, 0.6, 0.5], "range_without_RPBE": [0.3, 0.4, 0.3]}}, "from_the_gas": {"about": "Of an ideal gas that is trapped at every collision, and then either leaves or takes this step, on 15 sites a nm².", "collisions_per_site_and_s_at_10_Pa": [15000.0, 13000.0, 12000.0], "log10_chance_per_collision": {"rev-vdW-DF2": [0.0, 0.0, 0.0], "r²SCAN+rVV10": [0.0, 0.0, 0.0], "optB88-vdW": [0.0, 0.0, 0.0], "RPBE": [0.0, 0.0, 0.0], "range": [0.0, 0.0, 0.0], "range_without_RPBE": [0.0, 0.0, 0.0]}}}, "in_rev-vdW-DF2": {"apart": {"NHNH*": "N to 2 Mo (×2)", "NH*": "N to 4 Mo"}, "along_the_path": {"before": {"eV_against_the_top_on_the_structures_mesh": -1.13, "parting_N1–N3_Å": 1.44, "bonded": "N to 2 Mo (×2)"}, "top": {"eV_against_the_top_on_the_structures_mesh": 0.0, "parting_N1–N3_Å": 2.1, "bonded": "N to 2 Mo (×2)"}, "after": {"eV_against_the_top_on_the_structures_mesh": -0.41, "parting_N1–N3_Å": 2.71, "bonded": "N to 2 Mo (×2)"}}, "at_the_top": {"bonds_to_the_slab_Å": {"N1–Mo(s)": [2.02, 2.1], "N3–Mo(s)": [2.02, 2.1]}, "own_bonds_Å": {"N1–H2": 1.02, "N3–H4": 1.02}, "bader_charge_e": -1.31, "bader_charges_e": {"N1": -1.02, "H2": 0.36, "N3": -1.02, "H4": 0.36}, "work_function_eV": {"clean": 4.15, "with_it": 3.91}, "d_band_centre_of_the_bonded_atoms_when_clean_eV": -0.3, "largest_move_of_a_slab_atom_Å": 0.24, "wavenumbers_cm-1": "421i 264 291 321 412 466 556 558 636 667 3381 3388", "structure_Å": "N1 0.00 0.00 1.23; H2 0.04 0.04 2.25; N3 -0.15 -2.09 1.23; H4 -0.19 -2.13 2.25; Mo(s) 1.32 0.44 -0.24; Mo(s) -1.48 0.41 -0.20; Mo(s) -1.47 -2.53 -0.24; Mo(s) 1.33 -2.50 -0.20"}}, "notes": ["No barrier was sought between the gas and its adsorbed state."], "run_times": ["a search for a fragment's poses with the learned potential PET-MAD (112 atoms): 166 s on 16 vCPUs (AMD EPYC).", "a search for a step's saddles with the learned potential PET-MAD (112 atoms): 1,665 s on 16 vCPUs (AMD EPYC).", "rev-vdW-DF2 search for a saddle and its ends in our DFT code, with the learned potential PET-MAD choosing the steps (112 atoms): 564 s on 16 vCPUs (AMD EPYC).", "rev-vdW-DF2 relaxation of a slab in our DFT code (108 atoms): 56 s on 16 vCPUs (AMD EPYC).", "rev-vdW-DF2 single point on a slab in our DFT code, with a search for lower electronic states, 3 runs (108 to 112 atoms): 35 to 562 s each on 16 vCPUs (AMD EPYC, Intel Xeon).", "r²SCAN+rVV10 single point on a slab in our DFT code, with a search for lower electronic states, 2 runs (108 to 112 atoms): 305 to 332 s each on 16 vCPUs (Intel Xeon).", "optB88-vdW single point on a slab in our DFT code, with a search for lower electronic states, 2 runs (108 to 112 atoms): 247 to 341 s each on 16 vCPUs (Intel Xeon).", "RPBE single point on a slab in our DFT code, with a search for lower electronic states, 2 runs (108 to 112 atoms): 61 to 180 s each on 16 vCPUs (AMD EPYC, Intel Xeon).", "searches for saddles and their ends with a learned potential, and not DFT (112 atoms): 15 s on one shared H100.", "rev-vdW-DF2 force constants of an adsorbate by finite differences in our DFT code (112 atoms): 887 s on 16 vCPUs (Intel Xeon)."]}